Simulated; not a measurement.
{"formula": "YbSe", "space_group": "Fm-3m", "property": "relaxed structure and ground state", "method": {"name": "vdW-DF-cx", "program": "VASP 6.6.1", "in_general": "The crystal is relaxed with density functional theory in VASP, a plane-wave PAW code, using vdW-DF-cx, a nonlocal van der Waals functional, with spin. DFT starts from a learned potential's guess (PET-MAD or PET-OMat) where that lies near the starting structure, and from the starting structure too where the guess goes far. A few collinear magnetic orders are tried wherever a moment survives, and the relaxation keeps the starting symmetry unless such an order lowers it. All this is at 0 K, for perfectly ordered crystals, without zero-point energy, spin–orbit coupling or a Hubbard U. VASP gives the energies, forces and stresses, and our own optimiser moves the atoms and the cell, with the stress corrected for the finite cutoff."}, "caution": "Some of these results are doubtful; see the notes after them.", "values": {"volume_Å3_per_atom": 23.81, "density_g_per_cm3": 8.79, "formation_energy_eV_per_atom": -2.01, "band_gap_eV": 0.0, "magnetic_order": "none"}, "structure": {"cell": {"a": 5.754}, "sites": [["Yb", "4a", 0, 0, 0], ["Se", "4b", 0.5, 0.5, 0.5]], "relaxed_in": "vdW-DF-cx", "starting_structure": "a measured one from the Crystallography Open Database", "before_relaxation": {"space_group": "Fm-3m", "cell": {"a": 5.867}, "sites": [["Yb", "4a", 0, 0, 0], ["Se", "4b", 0.5, 0.5, 0.5]]}}, "measured": ["Measured at an unlisted temperature: a = 5.867 Å (Wyckoff, Crystal Structures, volume 1, 1963; COD 9008774). The relaxed volume is 5.7% smaller."], "notes_on_the_results": {"notes": ["Relaxed YbSe: space group Fm-3m, 2 atoms in the primitive cell, 23.81 Å³ per atom, 8.79 g/cm³", "Neighbours: Yb has 6 Se at 2.88 Å [YbSe₆ octahedron]. Se has 6 Yb at 2.88 Å.", "Formation energy: −2.010 eV per atom, from fcc Yb (space group Fm-3m) and trigonal Se (space group P3_121).", "Magnetism: no moments. No lower state came from starting with parallel spins.", "Band gap (vdW-DF-cx): none, as the valence and conduction bands overlap, by at least 0.18 eV. The density of states at the Fermi level, averaged over about 0.1 eV, is 0.52 per eV per atom. But vdW-DF-cx puts ytterbium's filled 4f states too high, which often closes a gap. The electrons here nearly fill whole bands, so the real crystal may well be a semiconductor."], "on_the_method": {"caveats": ["The density of states at the Fermi level, averaged over about 0.1 eV, is 0.52 per eV per atom. But vdW-DF-cx puts ytterbium's filled 4f states too high, which often closes a gap."]}}, "run_times": {"this_calculation": ["VASP, vdW-DF-cx single point, 3 runs (2 atoms, light settings): from 17 s (1,024 k-points) to 27 s (1,024 k-points, spin-polarised) on 16 vCPUs, summing to 65 s.", "The learned potential PET-OMat, finite-difference Hessian to precondition DFT's relaxation, 2 runs (2 atoms): 8 s each on 4 vCPUs (AMD EPYC).", "VASP, vdW-DF-cx relaxation, 2 runs (2 atoms): 1.7 min (13×13×13 k-mesh, 3 steps) and 3.8 min (1,024 k-points, 5 steps) on 16 vCPUs.", "VASP, vdW-DF-cx single point with band energies (2 atoms, 1,024 k-points, bands at 96 k-points): 29 s on 16 vCPUs (AMD EPYC).", "Together these used 1.9 vCPU-hours."]}}